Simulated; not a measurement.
{"formula": "RuGa", "space_group": "Pm-3m", "property": "relaxed structure and ground state", "method": {"name": "r²SCAN+D4", "program": "dft", "in_general": "The crystal is relaxed with density functional theory in a plane-wave PAW code, using r²SCAN+D4, with spin. That is r²SCAN, a meta-GGA functional, with the D4 correction for dispersion forces. DFT starts from a learned potential's guess (PET-MAD or PET-OMat) where that lies near the starting structure, and from the starting structure too where the guess goes far. A few collinear magnetic orders are tried wherever a moment survives, and the relaxation keeps the starting symmetry unless such an order lowers it. All this is at 0 K, for perfectly ordered crystals, without zero-point energy, spin–orbit coupling or a Hubbard U. D4 adds an attraction between pairs of atoms, whose strength goes by their elements, their numbers of neighbours and their estimated charges, and a term for triples. For many elements the pairs' strength can change abruptly with the number of neighbours, which put steps of up to 40 meV per atom in the energies of their measured crystals as we scaled the cells. Such steps turned up with Be, Na, Mg, K, Ca, Cr, Mn, Fe, Co, Ni, Rb, Sr, Tc, Ru, Pd, In, Sn, Cs, Ba, Eu, Re, Os, Tl and Pb, though seldom with some of them. Smaller ones, of up to about 7 meV per atom, also turned up with some of the other elements, most often Mo and W."}, "notes": ["The dispersion term of r²SCAN+D4 can change abruptly with an atom's number of neighbours. As we scaled measured crystals' cells, this put steps of up to 19 meV per atom in the energies of some with Ru. We didn't check this crystal or its elements' references for such a step. One could make its cell and energy wrong."], "values": {"volume_Å3_per_atom": 13.37, "density_g_per_cm3": 10.61, "formation_energy_eV_per_atom": -0.349, "band_gap_eV": 0.0, "magnetic_order": "none"}, "structure": {"cell": {"a": 2.99}, "sites": [["Ru", "1a", 0, 0, 0], ["Ga", "1b", 0.5, 0.5, 0.5]], "relaxed_in": "r²SCAN+D4", "starting_structure": "a measured one from the Crystallography Open Database", "before_relaxation": {"space_group": "Pm-3m", "cell": {"a": 3.01}, "sites": [["Ru", "1a", 0, 0, 0], ["Ga", "1b", 0.5, 0.5, 0.5]]}}, "measured": ["Measured at an unlisted temperature: a = 3.010 Å (Monatshefte für Chemie 94, 838, 1963; COD 1523920). The relaxed volume is 2.0% smaller."], "notes_on_the_results": {"notes": ["Relaxed RuGa: space group Pm-3m, 2 atoms in the primitive cell, 13.37 Å³ per atom, 10.61 g/cm³", "Neighbours: Ru has 8 Ga at 2.59 Å and 6 Ru at 2.99 Å. Ga has 8 Ru at 2.59 Å and 6 Ga at 2.99 Å.", "Formation energy: −0.349 eV per atom, from hcp Ru (space group P6_3/mmc) and α-Ga (space group Cmce).", "Magnetism: no moments.", "This is the lowest state found from five collinear starts. On the structure relaxed from parallel spins, rougher runs with fewer k-points give the states these energies in meV per Ru: parallel (0.2 μB on Ru), −0.8; no moments, 0. With each relaxed and with the full k-points, none of them keeps its moments.", "Band gap (r²SCAN+D4): none, so it is a metal. The density of states at the Fermi level, averaged over about 0.1 eV, is 0.87 per eV per atom."]}, "run_times": {"this_calculation": ["r²SCAN+D4 single point, 8 runs: from 2 s (2 atoms, 2,048 k-points, light settings) to 19 s (4 atoms, 1,024 k-points, spin-polarised, light settings) on 4 vCPUs (Intel Xeon), summing to 68 s.", "r²SCAN+D4 relaxation, 4 runs (2 atoms, 4 steps): from 12 s (3,456 k-points) to 56 s (8,788 k-points, spin-polarised) on 4 vCPUs (Intel Xeon), summing to 2.3 min.", "r²SCAN+D4 single point with band energies (2 atoms, 1,458 k-points, bands at 288 k-points): 4 s on 4 vCPUs (Intel Xeon).", "Together these used 14 vCPU-minutes."]}}